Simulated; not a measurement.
{"formula": "Zr3NbCo8", "space_group": "R3m", "property": "Bader charges", "method": {"name": "r²SCAN, with Bader's analysis of the density", "program": "our DFT code", "known_error": "In our tests on over 100 crystals, our DFT code's and VASP's mean charges of an element differed by 0.01 e in the median, and by about 0.3 e at most, in perchlorates, where our DFT code's match a calculation with all the electrons."}, "notes": ["Sites are numbered by element in the order of the structure's list, and are given only where an element's atoms differ by 0.05 e or more.", "A Bader charge is not an oxidation state: in a salt it's usually smaller, and in an alloy it also counts how the atoms share the space.", "Our own script averages the atoms' charges, and gives any maximum of the density on a bond between two like atoms of a non-metal or metalloid to those atoms.", "Electrons between the atoms, as in an electride, count as an atom's unless the density has a maximum there.", "The remaining notes are on the crystal's structure and ground state.", "r²SCAN puts the magnetic metals Cr, Fe and Co too low in energy beside many of their compounds, so one that has been made can seem unstable, most of all where that element is among its competing phases.", "r²SCAN can give a metal moments that are too large, or that the real one lacks, and can choose the wrong order."], "values": {"mean_charges_e": {"Zr": 1.43, "Nb": 0.79, "Co": -0.63}, "charges_of_unlike_sites_e": {"Co1": -0.57, "Co2": -0.68, "Co3": -0.63, "Co4": -0.64}, "mean_basin_volumes_Å3": {"Zr": 13.5, "Nb": 15.3, "Co": 13.6}}, "structure": {"cell": {"a": 4.881, "c": 23.91}, "sites": [["Zr", "3a", 0, 0, 0], ["Zr", "3a", 0, 0, 0.1272], ["Zr", "3a", 0, 0, 0.5068], ["Nb", "3a", 0, 0, 0.6311], ["Co", "3a", 0, 0, 0.3152], ["Co", "3a", 0, 0, 0.8157], ["Co", "9b", 0.1666, 0.8334, 0.8992], ["Co", "9b", 0.1669, 0.8331, 0.3987]], "relaxed_in": "r²SCAN", "starting_structure": "a calculated one, made by putting other elements into a structure from the Materials Project or the Crystallography Open Database and relaxing it with the learned potential PET-OMat"}, "ground_state": {"method": "r²SCAN", "program": "our DFT code", "energy_above_hull_meV_per_atom": 58, "magnetic_order": "ferromagnetic"}, "run_times": {"this_property": ["Our DFT code, r²SCAN single point with Bader charges (12 atoms, 784 k-points, spin-polarised): 69 s on 16 vCPUs (AMD EPYC)."]}}